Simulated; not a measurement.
{"formula": "La2Mn2Co15", "space_group": "R-3m", "property": "magnetocrystalline anisotropy and orbital moments", "method": {"name": "r²SCAN with spin–orbit coupling, in the projected form, by second variation, summed by tetrahedra, without the spins' canting", "program": "dft", "known_error": "On 20 ferromagnetic metals in our tests, given their measured structures and orders, it had the measured easy direction for 16 and the anisotropy constant within a factor of two for 10, but another order can reverse its sign. r²SCAN has no unique form for spins that can tilt. On 60 random magnets with small cells, in the DFT code but with smearing, older PAW data and coarser k-meshes, the spin–orbit part in its multicollinear form, which we trust less, differed from the projected form's by a median of 21%, and had the other sign for 6."}, "notes": ["These values belong to the calculated collinear order, which may well not be the real one, and another order would have others.", "The anisotropy field is 2K/M, the magnetic hardness is √(K/μ₀M²), and the bound on the energy product is for a coercivity as large as that field.", "The anisotropy is for 0 K, and includes the dipolar energy. We haven't tested the orbital moments against measurements.", "An element's sites are numbered as they come in the structure.", "The remaining notes are on the crystal's structure and ground state.", "r²SCAN puts the magnetic metals Cr, Fe and Co too low in energy beside many of their compounds, so one that has been made can seem unstable, most of all where that element is among its competing phases.", "r²SCAN can give a metal moments that are too large, or that the real one lacks, and can choose the wrong order."], "values": {"anisotropy_constant_MJ_per_m3": 0.8, "anisotropy_energy_meV_per_magnetic_atom": 0.075, "easy_axis": "c", "direction_is_clear_of_the_k_point_error": true, "anisotropy_field_T": 1.4, "magnetic_hardness_parameter": 0.7, "bound_on_the_energy_product_kJ_per_m3": 415, "spin_magnetisation_T": 1.44, "orbital_moments_μB": {"spins along c": {"La": -0.021, "Mn": 0.023, "Co1": 0.078, "Co2": 0.1, "Co3": 0.099}, "spins along a": {"La": -0.024, "Mn": 0.007, "Co1": 0.081, "Co2": 0.086, "Co3": 0.097}}}, "structure": {"cell": {"a": 8.479, "c": 12.3}, "sites": [["La", "6c", 0, 0, 0.3506], ["Mn", "6c", 0, 0, 0.1041], ["Co", "9d", 0.5, 0, 0.5], ["Co", "18f", 0.2796, 0, 0], ["Co", "18h", 0.1656, 0.8344, 0.1806]], "relaxed_in": "r²SCAN", "starting_structure": "a calculated one from the Alexandria database"}, "ground_state": {"method": "r²SCAN", "program": "dft", "energy_above_hull_meV_per_atom": 40, "magnetic_order": "ferromagnetic"}, "notes_on_the_results": {"notes": ["Spin–orbit coupling is added to the collinear state by second variation. In r²SCAN the spin moments within atomic spheres are La −0.25, Mn 3.53, Co1 1.85, Co2 1.92, Co3 1.82 μB. The magnetic atoms are taken to be those of Mn, Co1, Co2 and Co3.", "The easy axis is c. Spins at right angles to it, along a, cost 0.075 meV per magnetic atom more, so K = 0.80 MJ/m³, to within about 0.11 from the k-points and how they are summed.", "In meV per magnetic atom, the energy along a less that along c is made of +0.097 from spin–orbit coupling in second variation with smearing, −0.021 from removing the smearing and +0.000 from the dipolar fields between the atoms (without a sample's shape). Half the change in each element's spin–orbit energy is La −0.014, Mn +0.027, Co +0.083. That splits what two elements cause together equally between them, and would add up to the first part if second order were exact.", "Orbital moments are means over a site's atoms, projected on orthogonalised (Löwdin) atomic orbitals, in second variation, and positive where parallel to the atom's spin.", "The dipolar part is summed over the spin density of the run without spin–orbit coupling. It leaves out each atom's field on itself, taking an atom to be all the points that lie nearest to it.", "In its projected form, r²SCAN sees the spin density only along the direction that is being tested, so a tilt of the spins away from that direction has no exchange field. Symmetry lets the spins cant when they lie along some of these directions. The projected form leaves out the energy of that canting, which can exceed the whole anisotropy, and reverse its sign.", "The finest k-mesh has 4,725 points. The directions' energies are summed on it by tetrahedra, which have no smearing but converge more slowly with the k-mesh. The density, the spin and orbital moments and the elements' shares have a Gaussian smearing of 0.1 eV. The PAW data and the cutoff, of 561 eV, are the defaults of the DFT code."]}, "run_times": {"this_property": ["r²SCAN single point (19 atoms, 175 k-points, spin-polarised): 30 s on 8 vCPUs (Intel Xeon).", "NumPy and SciPy, dipolar sum over the spin density: 9 s on 8 vCPUs (Intel Xeon).", "r²SCAN single point with force-theorem magnetic anisotropy, continued from the converged state, 2 runs (19 atoms, 175 k-points, spin-polarised): 7.3 min (1,400-point k-mesh for the non-self-consistent bands) and 15 min (4,725-point k-mesh for the non-self-consistent bands) on 8 vCPUs (Intel Xeon).", "Together these used 3.0 vCPU-hours."]}}